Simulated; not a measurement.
{"formula": "BaSrCa2Sb2O", "space_group": "I4mm", "property": "infrared spectrum", "method": {"name": "r²SCAN+rVV10, from the harmonic vibrations at Γ and the Born charges, with the response to a field in r²SCAN", "program": "dft", "known_error": "In our tests of r²SCAN on 200 measured infrared and Raman lines of 41 crystals, half of the frequencies were within 1.6% and nine in ten within 7%, soft ones worst, but no intensity was compared with a measurement."}, "notes": ["By symmetry, the optical modes are B1, seen in Raman spectra alone; and 5A1 + 6E, seen in both Raman and infrared spectra.", "Only a few kinds of bond are examined in naming a mode's motion, so it may also stretch others.", "The lines are at their harmonic, transverse frequencies. Stability away from Γ wasn't calculated. Intensities are areas, averaged over directions and for a mole of the formula as it's written. A relative one has the largest as 100, and is null where symmetry forbids the line. Brackets give the direction of the field that is absorbed. Only the main shares of the kinetic energy are given.", "The values leave out spin–orbit coupling.", "The remaining notes are on the crystal's structure and ground state.", "Without spin–orbit coupling, a narrow gap in r²SCAN+rVV10 of a compound of Sb, Te, Hg or Tl can be too wide as well as too narrow.", "With spin–orbit coupling a gap in r²SCAN+rVV10 is usually too narrow, so it needn't be nearer the real one than the gap without."], "structure": {"cell": {"a": 4.823, "c": 17.336}, "sites": [["Ba", "2a", 0, 0, 0], ["Sr", "2a", 0, 0, 0.3303], ["Ca", "4b", 0, 0.5, 0.1719], ["Sb", "2a", 0, 0, 0.5415], ["Sb", "2a", 0, 0, 0.8003], ["O", "2a", 0, 0, 0.1794]], "relaxed_in": "r²SCAN+rVV10", "starting_structure": "a calculated one from the Open Quantum Materials Database"}, "values": {"infrared_active_lines": 11, "strongest_line_cm-1": 274, "its_intensity_km_per_mol": 1581, "total_intensity_km_per_mol": 3324, "highest_polar_longitudinal_frequency_cm-1": 342, "lines": [{"frequency_cm-1": 66, "symmetry": "E (⊥ c)", "relative_intensity": 0, "raman_active": true, "kinetic_energy": "Sb 50%, Ba 33%, Sr 15%"}, {"frequency_cm-1": 93, "symmetry": "A1 (∥ c)", "relative_intensity": 12, "raman_active": true, "kinetic_energy": "Ba 59%, Sb 34%"}, {"frequency_cm-1": 104, "symmetry": "A1 (∥ c)", "relative_intensity": 3, "raman_active": true, "kinetic_energy": "Sr 56%, Sb 27%"}, {"frequency_cm-1": 109, "symmetry": "E (⊥ c)", "relative_intensity": 19, "raman_active": true, "kinetic_energy": "Sr 33%, Sb 33%, Ba 24%"}, {"frequency_cm-1": 118, "symmetry": "E (⊥ c)", "relative_intensity": 2, "raman_active": true, "kinetic_energy": "Sb 47%, Sr 33%, Ba 18%"}, {"frequency_cm-1": 122, "symmetry": "A1 (∥ c)", "relative_intensity": 5, "raman_active": true, "kinetic_energy": "Sb 82%, Sr 17%"}, {"frequency_cm-1": 134, "symmetry": "E (⊥ c)", "relative_intensity": 31, "raman_active": true, "kinetic_energy": "Ca 70%, Sb 26%"}, {"frequency_cm-1": 160, "symmetry": "B1", "relative_intensity": null, "raman_active": true, "kinetic_energy": "Ca 100%"}, {"frequency_cm-1": 169, "symmetry": "A1 (∥ c)", "relative_intensity": 0, "raman_active": true, "kinetic_energy": "Ca 47%, O 29%"}, {"frequency_cm-1": 224, "symmetry": "E (⊥ c)", "relative_intensity": 0, "raman_active": true, "kinetic_energy": "Ca 95%", "motion": "stretches Ca–O"}, {"frequency_cm-1": 274, "symmetry": "E (⊥ c)", "relative_intensity": 100, "raman_active": true, "kinetic_energy": "O 90%", "motion": "stretches Ca–O"}, {"frequency_cm-1": 305, "symmetry": "A1 (∥ c)", "relative_intensity": 38, "raman_active": true, "kinetic_energy": "O 62%, Ca 36%"}]}, "ground_state": {"method": "r²SCAN+rVV10", "program": "dft", "energy_above_hull_meV_per_atom": 4, "magnetic_order": "none"}, "notes_on_the_results": {"notes": ["The Born charges, as means over directions and each element's atoms, are 2.48 for Ba, 2.41 for Sr, 2.25 for Ca, −3.14 for Sb and −3.11 for O."]}, "run_times": {"this_property": ["r²SCAN+rVV10 finite-difference Γ-point phonons with their ground state (7 atoms, 147 k-points): 67 s on 16 vCPUs (AMD EPYC).", "r²SCAN DFPT permittivity and Born charges with their ground state (7 atoms, 147 k-points, 588-point k-mesh for the density and further k-points of its own for the field's response): 48 s on 16 vCPUs (AMD EPYC).", "Together these used 31 vCPU-minutes."]}}